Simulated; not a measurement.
{"formula": "MgZnO2", "space_group": "Pmc2_1", "property": "quasiparticle band gap", "method": {"name": "G₀W₀ from r²SCAN with the DFT code's correction for the incomplete basis and the self-energy's off-diagonal terms, without phonons or spin–orbit coupling, but for the values that name the coupling", "program": "The DFT code, with the basis correction and the off-diagonal terms from", "known_error": "In our tests on 8 compounds of Zn, G₀W₀ from r²SCAN with the basis correction and the self-energy's diagonal alone missed 4 measured band gaps by 0.3 eV on average (by 11% in the median) and by 0.6 at worst, and was too wide in 3 and too narrow in 1. It lay from 0.13 eV below to 1.20 eV above the 4 measured optical gaps, which excitons can lower, and differed from them by 18% in the median. Spin–orbit coupling was included in those tests. This record also has the off-diagonal terms, which usually narrow the gaps of Zn's oxides. With them and with spin–orbit coupling, in 3 compounds of Zn, G₀W₀ from r²SCAN missed 3 measured band gaps by 0.2 eV on average (by 9% in the median) and by 0.3 at worst, and was too wide in 2 and too narrow in 1."}, "notes": ["For the gap with spin–orbit coupling, each band edge is moved as the coupling moves it in r²SCAN.", "Excitons absorb light below this gap: by some tens of meV in a covalent semiconductor, by up to several tenths of an eV in an oxide, and by 1 to 4 eV where molecular ions or separate groups, such as NO₂⁻ or VO₄³⁻, hold them.", "Coordinates of k are in the reciprocal axes of the conventional cell."], "caution": "Some of these results are doubtful; see the notes after them.", "values": {"band_gap_eV": 4.86, "gap_type": "direct, or nearly so", "valence_top_at": "Γ", "conduction_bottom_at": "Γ", "least_direct_gap_eV": 4.86, "numerical_error_eV": 0.26, "quasiparticle_weight_at_valence_top": 0.77, "quasiparticle_weight_at_conduction_bottom": 0.84, "gap_between_the_same_states_in_r²SCAN_eV": 2.69, "gap_between_the_same_states_with_bare_exchange_eV": 12.4, "band_gap_with_spin_orbit_eV": 4.86, "least_direct_gap_with_spin_orbit_eV": 4.86}, "measured": ["Measured on Mg0.5Zn0.5O (alloy): band gap 4.5 eV (film, metastable solid solution).", "Measured on MgZnO2 (alloy, P63mc): band gap 4.5 eV (film).", "Measured on Mg0.5Zn0.5O (alloy): band gap 4.5 eV (film)."], "structure": {"cell": {"a": 3.265, "b": 5.614, "c": 5.153}, "sites": [["Mg", "2a", 0, 0.1706, 0], ["Zn", "2b", 0.5, 0.3329, 0.5002], ["O", "2a", 0, 0.1638, 0.6163], ["O", "2b", 0.5, 0.3324, 0.1146]], "relaxed_in": "r²SCAN", "starting_structure": "an ordered model of a disordered alloy, made by putting other elements into a structure from the Materials Project or the Crystallography Open Database and relaxing it with the learned potential PET-OMat"}, "ground_state": {"method": "r²SCAN", "program": "dft", "energy_above_hull_meV_per_atom": 51, "band_gap_eV": 2.66, "magnetic_order": "none"}, "notes_on_the_results": {"notes": ["Other k-points, in another valley or along a flat band, lie so near an edge in energy that whether the gap is direct is too close to tell. Taken at face value, the valence band is 0.05 eV lower at a point near k = (0, 0.3, 0) than at Γ.", "On 72 k-points, with the screening and the empty bands cut off at 100 eV, G₀W₀'s gap is an unconverged 4.30 eV between the two states that form the edges with the basis correction, but before the bands mix. Extrapolating the mesh, from 40 and 72 points, changes that by +0.01 eV. The DFT code's own correction for the incomplete basis, taken from two further runs on that finer mesh, one without it and one with it and with the program's own choice of bands and screening cutoff, changes it by +0.64 eV. The self-energy's off-diagonal terms, which let the bands mix, are from one more run on that mesh, and change the gap by −0.09 eV. The numerical error is about ±0.26 eV, mostly from the basis. The basis's share of that error isn't measured for this crystal, but is taken as 40% of the correction, and at least 0.25 eV. That of the mixing isn't estimated, and is left out.", "Where r²SCAN mixes Zn's filled 3d levels into the valence top, the off-diagonal terms can undo part of that and raise the top, though no second code has checked by how much.", "The weights Z, the gaps between the same states and any remark on the bands' order are for the states before they mix.", "The compact d levels of Zn converge very slowly with the basis in GW, so where they form a band edge, the gap rests on the DFT code's correction for that basis, and may be off by a few tenths of an eV. Its accuracy isn't established for Zn, where the error may be larger.", "Spin–orbit coupling changes r²SCAN's gap by under 0.02 eV.", "The quasiparticle equation is linearised, but for the off-diagonal terms' effect, which is the difference between its roots with and without them. The weights Z are from the runs without the basis correction.", "The DFT code gives the quasiparticle levels and their correction for the basis, and our own scripts extrapolate them in k-points and interpolate them onto a denser mesh of k-points."]}, "run_times": {"this_property": ["G₀W₀@r²SCAN quasiparticle energies with their ground state, 2 runs (8 atoms, 248 bands, 100 eV screening cutoff): 28 s (40 k-points) and 42 s (72 k-points) on 4 vCPUs.", "r²SCAN single point with band energies (8 atoms, 90 k-points, bands at 30 k-points): 12 s on 4 vCPUs (Intel Xeon).", "G₀W₀@r²SCAN quasiparticle energies without the basis correction, with their ground state (8 atoms, 72 k-points, 248 bands, 100 eV screening cutoff): 74 s on 4 vCPUs (Intel Xeon).", "G₀W₀@r²SCAN quasiparticle energies with the basis correction, with their ground state (8 atoms, 72 k-points, 176 bands, 101 eV screening cutoff): 96 s on 4 vCPUs (Intel Xeon).", "G₀W₀@r²SCAN quasiparticle energies with the basis correction and off-diagonal terms, with their ground state (8 atoms, 72 k-points, 176 bands, 101 eV screening cutoff): 74 s on 4 vCPUs (Intel Xeon).", "r²SCAN+SOC single point with band energies (8 atoms, 90 k-points, with a search for the band edges over many further k-points): 6 s on 16 vCPUs (AMD EPYC).", "Together these used 23 vCPU-minutes."]}}